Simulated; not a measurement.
{"formula": "RbAg2F7", "space_group": "C2/c", "property": "electric field gradients and quadrupole couplings", "method": {"name": "r²SCAN", "program": "dft", "known_error": "In our tests on 74 crystals, 83 quadrupole couplings of various elements lay typically 10% from the measured ones, and within 25% four times in five, though small ones can be far off."}, "notes": ["The gradients are for atoms at rest. Vzz is the tensor's principal value of largest size. A coupling is the size of eQVzz/h, for the isotope's tabulated quadrupole moment Q (Stone, IAEA, INDC(NDS)-0833, 2021). A site's number counts its element's sites in the structure's order.", "The remaining notes are on the crystal's structure and ground state.", "In our tests on oxides and fluorides of Cu or Ag that is beyond divalent, the gap in r²SCAN was typically 45 to 65% narrower than HSE06's, which may itself be too wide."], "structure": {"cell": {"a": 10.968, "b": 10.401, "c": 6.689, "beta": 120.04}, "sites": [["Rb", "4e", 0, 0.1893, 0.25], ["Ag", "8f", 0.1873, 0.3983, 0.8609], ["F", "4e", 0, 0.6856, 0.25], ["F", "8f", 0.1314, 0.0306, 0.0374], ["F", "8f", 0.1304, 0.4505, 0.4559], ["F", "8f", 0.245, 0.2433, 0.7737]], "relaxed_in": "r²SCAN", "starting_structure": "a guess, made by putting other elements into another crystal's structure, and relaxing or resizing it with learned potentials"}, "values": {"sites": {"Rb": {"Vzz_1e21_V_per_m2": 2.09, "asymmetry": 0.14, "Vzz_axis": "at 56° to its shortest bond (to F)", "isotope": "87Rb", "quadrupole_coupling_size_MHz": 6.74, "highest_NQR_line_MHz": 3.38}, "Ag": {"Vzz_1e21_V_per_m2": -25.1, "asymmetry": 0.03}, "F1": {"Vzz_1e21_V_per_m2": 16.8, "asymmetry": 0.64}, "F2": {"Vzz_1e21_V_per_m2": 25.9, "asymmetry": 0.02}, "F3": {"Vzz_1e21_V_per_m2": 22.7, "asymmetry": 0.1}, "F4": {"Vzz_1e21_V_per_m2": 21.6, "asymmetry": 0.1}}}, "ground_state": {"method": "r²SCAN", "program": "dft", "energy_above_hull_meV_per_atom": 0, "magnetic_order": "none"}, "run_times": {"this_property": ["r²SCAN single point with electric field gradients (20 atoms, 120 k-points): 15 s on 16 vCPUs (Intel Xeon)."]}}